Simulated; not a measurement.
{"material": "3 layers of H-MoTe₂, stacked as AbA BcB AbA, with added electrons or holes", "series": ["3 layers of H-MoTe₂, stacked as AbA BcB AbA: the density of added electrons changes"], "method": "Plane-wave PAW DFT in VASP, for free-standing layers, in r²SCAN+rVV10, rev-vdW-DF2, rev-vdW-DF2 with spin–orbit coupling and LDA at 380 eV and 24×24 k-points. Each method's structures were relaxed with no field or carriers, and their atoms are held, so only the electrons respond. Electrons are added, or for a negative density taken away, with Fermi–Dirac fillings at 300 K and a truncated Coulomb interaction. So their field is the same on both sides, as between two distant, equal gates. A point is null where that field would pull the electrons out into the vacuum. Energies are the electrons' free energies. There is no magnetism, and spin–orbit coupling only where it's named, though it can decide which valleys the carriers fill. VASP's BRMIX warning comes at the first mixing, since the runs start from neutral atoms. With added electrons, the band edge is also sought between the k-points, every 0.02 Å⁻¹ along the lines of symmetry. Each layer's type of structure is assumed, and it may never have been made in that form. The FFT grids are set by hand, so that compared runs share them, and VASP warns wherever one is under its accurate size.", "definitions": "A stacking's letters are its planes' sites from the bottom, with capitals for the anions and a space between layers. The potential's step is the electrostatic potential in the vacuum above less that below, and so is positive where the dipole points up. With carriers, each side's sloping potential is carried on to the plane midway between the outermost atoms. Each list runs over the stated points.", "known_errors": ["Against measurements, r²SCAN+rVV10's mean absolute error, as a share of their mean, is 38% for the steps of MoS₂'s and WSe₂'s bilayers with up to 5×10¹² carriers/cm² (Deb et al., arXiv:2206.12215; 9 values, mostly too high; 82% in changes between like cases, with 8 of 13 the right way; mark missed). The marks are our own, and were set beforehand. In rev-vdW-DF2 with spin–orbit coupling the error is 52%, with 13 of those changes the right way. Those devices had one gate, where this calculation has two, and their authors warn that the probe underestimates the step under a gate.", "With the atoms held, the lattice's own response is missing."], "added_electrons_1e13_per_cm2": [-3, -1, -0.3, 0, 0.3, 1, 3], "stack": {"potential's_step_mV": {"r²SCAN+rVV10": [0.0, 0.0, 0.0, 0.0, 0.0, 0.0, 0.0], "rev-vdW-DF2": [0.0, 0.0, 0.0, 0.0, 0.0, 0.0, 0.0], "rev-vdW-DF2 with spin–orbit coupling": [0.0, 0.0, 0.0, 0.0, 0.0, 0.0, 0.0], "LDA": [0.0, 0.0, 0.0, 0.0, 0.0, 0.0, 0.0]}, "carriers'_share_on_each_layer_from_the_bottom": {"r²SCAN+rVV10": [[0.3, 0.4, 0.3], [0.22, 0.56, 0.22], [0.19, 0.62, 0.19], null, [0.34, 0.32, 0.34], [0.36, 0.29, 0.36], [0.38, 0.23, 0.38]], "rev-vdW-DF2": [[0.26, 0.48, 0.26], [0.21, 0.58, 0.21], [0.19, 0.61, 0.19], null, [0.3, 0.4, 0.3], [0.31, 0.38, 0.31], [0.33, 0.35, 0.33]], "rev-vdW-DF2 with spin–orbit coupling": [[0.3, 0.41, 0.3], [0.2, 0.59, 0.2], [0.15, 0.71, 0.15], null, [0.3, 0.39, 0.3], [0.31, 0.38, 0.31], [0.33, 0.34, 0.33]], "LDA": [[0.25, 0.51, 0.25], [0.23, 0.55, 0.23], [0.22, 0.56, 0.22], null, [0.31, 0.39, 0.31], [0.31, 0.38, 0.31], [0.32, 0.35, 0.32]]}, "Fermi_level_over_the_carriers'_band_edge_meV": {"r²SCAN+rVV10": [-10.0, 20.0, 54.0, null, -78.0, -46.0, -14.0], "rev-vdW-DF2": [-11.0, 21.0, 55.0, null, -67.0, -34.0, 0.0], "rev-vdW-DF2 with spin–orbit coupling": [-8.0, 15.0, 41.0, null, -65.0, -32.0, 2.0], "LDA": [1.0, 31.0, 63.0, null, -65.0, -31.0, 4.0]}}, "r²SCAN+rVV10_structure_of_the_stack": {"cell_A": [[3.0624, -1.7681, 0.0], [3.0624, 1.7681, 0.0], [0.0, 0.0, 32.0]], "fractional_positions": {"Te": "0.0000 0.0000 0.2199; 0.0000 0.0000 0.3323; 0.3333 0.3333 0.4438; 0.3333 0.3333 0.5562; 0.0000 0.0000 0.6677; 0.0000 0.0000 0.7801", "Mo": "0.3333 0.3333 0.2760; 0.6667 0.6667 0.5000; 0.3333 0.3333 0.7240"}}, "run_times": ["r²SCAN+rVV10 relaxation in VASP, 2 runs (3 atoms): 48 to 109 s each on 8 vCPUs (AMD EPYC, Intel Xeon).", "r²SCAN+rVV10 relaxation in VASP (9 atoms): 759 s on 16 vCPUs (AMD EPYC).", "r²SCAN+rVV10 single point with carriers in VASP, 4 runs (9 atoms): 176 to 254 s each on 32 vCPUs (AMD EPYC).", "r²SCAN+rVV10 single point and bands with carriers in VASP, 3 runs (9 atoms): 345 to 444 s each on 32 vCPUs (AMD EPYC, Intel Xeon).", "rev-vdW-DF2 relaxation in VASP, 2 runs (3 to 9 atoms): 74 to 292 s each on 8 vCPUs (AMD EPYC).", "rev-vdW-DF2 single point with carriers in VASP, 4 runs (9 atoms): 80 to 129 s each on 32 vCPUs (AMD EPYC).", "rev-vdW-DF2 single point and bands with carriers in VASP, 3 runs (9 atoms): 167 to 322 s each on 32 vCPUs (AMD EPYC, Intel Xeon).", "rev-vdW-DF2 single point with carriers and spin–orbit coupling in VASP, 4 runs (9 atoms): 1,245 to 1,725 s each on 32 vCPUs (AMD EPYC, Intel Xeon).", "rev-vdW-DF2 single point and bands with carriers and spin–orbit coupling in VASP, 3 runs (9 atoms): 836 to 1,151 s each on 32 vCPUs (AMD EPYC, Intel Xeon).", "LDA relaxation in VASP, 2 runs (3 to 9 atoms): 40 to 226 s each on 8 vCPUs (AMD EPYC).", "LDA single point with carriers in VASP, 4 runs (9 atoms): 56 to 95 s each on 32 vCPUs (AMD EPYC, Intel Xeon).", "LDA single point and bands with carriers in VASP, 3 runs (9 atoms): 116 to 186 s each on 32 vCPUs (Intel Xeon)."]}